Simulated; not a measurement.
{"material": "amorphous SiO₂/largely crystalline HfO₂ with an oxide layer of 75% Gd and 25% B", "family": "dipole layers between amorphous silica and largely crystalline hafnia", "design": {"dopant": "B", "codopant": "Gd", "share": 75}, "added_cations_1e14_per_cm2": {"B": 1.81, "Gd": 5.44}, "method": "Learned potentials made this structure. NEP89 quenched the two films, and PET-MAD relaxed them, and then, with every mass set to 25 u, melted the middle of the stack at 5000 K, held it at 3200 K for 4.5 ps, cooled it to 1400 K in 9 ps and then to 100 K, and relaxed it. r²SCAN in VASP at 420 eV (PAW, Γ point, dipole correction) then relaxed it for up to 12 steps, towards 0.12 eV/Å. Atoms tagged 0 stayed where the potentials put them, and those tagged 2 moved as one body. A threshold shift is the vacuum step of a blank, which is the same stack with a layer of HfO₂, less this stack's. The learned potential is poor for open 4f shells, so it melted Y in place of Gd, and only the DFT relaxation tells the two apart. There Gd is trivalent, with its 4f electrons held in the core, so their levels are left out of the gap. Our DFT code has no PAW file of Eu, Gd or Yb with 4f in the core, so VASP calculated these cells. The undoped ones are our DFT code's.", "check_against_measurements": "This method missed its check: for six elements, differences between mean shifts were 0.32 V off, where 0.25 was allowed and predicting no change gives 0.44. That supports a large change's direction, and not its size. The other quantities are unchecked. No measured shift was compared for B. Measured with Gd alone, in other stacks: about −0.35 V from a cap of unknown dose, though +0.11 V without the gate's silicon overlayer (Caraveo-Frescas et al., Applied Physics Letters, 2012).", "limits": "There is no silicon channel, gate metal or fixed charge, and the layer was put at the interface by hand. The potentials have no explicit long-range electrostatics. PET-MAD's energies favour large dipoles more than r²SCAN's do, so it probably exaggerates differences between layers. The slab's free faces can set its gap. The melt's height is fixed by an assumed volume for each oxide, which the added thickness mostly repeats.", "note": "This is one small glass. Its step scatters from glass to glass by 0.6 to 1.2 V, depending on the layer, so only the mean of many is a prediction. A state's shares are of its weight inside VASP's PAW spheres, and another division would give other shares.", "zero_of_the_shifts": "The blank only adds HfO₂ to HfO₂, which should shift nothing, yet its vacuum step lies 0.26 ± 0.05 V from that of the stack with no layer, for an unknown cause. So the zero of these shifts is unsure by about that much, and those from the blank were mostly more negative than the measured ones.", "threshold_shift_of_all_cells_V": {"mean": -0.361, "standard_error": 0.087, "cells": 128, "mean_from_the_stack_with_no_layer": -0.096}, "r2SCAN": {"vacuum_step_hafnia_less_silica_eV": -2.364, "slab_gap_eV": 3.959, "highest_filled_state_shares": {"Si": 0.01, "O": 0.96, "Hf": 0.0, "B": 0.0, "Gd": 0.03}, "lowest_empty_state_shares": {"Si": 0.0, "O": 0.13, "Hf": 0.87, "B": 0.0, "Gd": 0.01}, "threshold_shift_V": -0.038, "largest_force_left_eV_per_angstrom": 0.085, "dopants": {"B": {"effective_coordination_number": 2.96, "oxygen_bond_angstrom": 1.378, "share_of_its_oxygens_on_Si": 0.17, "share_of_its_oxygens_on_Hf": 0.33}, "Gd": {"effective_coordination_number": 5.4, "oxygen_bond_angstrom": 2.305, "share_of_its_oxygens_on_Si": 0.46, "share_of_its_oxygens_on_Hf": 0.54}}, "Si_O_Si_bridges": 40, "oxygens_on_one_Si": 16, "O_O_bonds": 0}, "structure_from_the_learned_potentials": {"cell_angstrom": [10.5, 10.5, 29.0], "elements": "Si O O O O O Si Si Si O O Si O O O O Si O Si O O Si Si O O O Si O O Si O O Si Si O Si O Si O O Si Si Si O O O O O Si O O O O O O O O O Si O O O Si O Si O Si O O O Si O Hf Hf Hf O O O O O O O O O O O O Hf Hf Hf O O Hf Hf Hf O Hf Hf O Hf Hf O O O O O Hf O O O Hf Hf O Hf O O O Hf O Hf O O O O O O O O Hf O O O O O O Hf Hf Hf O Hf O O O O B O Gd Gd O Gd O Gd O O O B O O O Gd O O O Gd", "tags": "11100010111010010101100000010100011110001100100101010010101101101001010122221122211221111112112221212121112211112111221221111222221221212221112211111111111111111111", "positions_angstrom": [[2.203, 6.687, 14.594], [0.706, 6.035, 10.997], [4.337, 0.174, 9.782], [1.648, 9.165, 5.554], [3.771, 7.743, 5.176], [7.476, 1.032, 5.817], [1.134, 2.716, 12.92], [8.667, 5.42, 8.23], [9.573, 5.958, 11.169], [0.636, 3.334, 14.334], [6.6, 4.95, 12.862], [5.131, 8.196, 5.963], [9.445, 0.158, 15.35], [7.151, 5.95, 8.11], [3.136, 3.356, 7.119], [9.011, 5.259, 9.798], [9.757, 3.975, 6.208], [2.795, 7.779, 15.666], [4.71, 3.02, 7.091], [9.171, 4.995, 12.494], [1.857, 4.386, 9.239], [0.182, 9.459, 6.17], [2.316, 7.725, 5.872], [6.136, 0.165, 7.839], [9.752, 8.157, 5.832], [8.655, 4.036, 7.396], [6.038, 0.501, 6.279], [1.81, 7.624, 13.297], [9.465, 2.635, 5.402], [1.795, 4.81, 10.817], [4.958, 1.707, 6.153], [1.26, 6.576, 5.453], [10.224, 6.617, 6.017], [3.958, 9.332, 10.667], [9.988, 1.943, 20.012], [7.92, 3.978, 12.746], [4.68, 10.048, 14.036], [5.891, 5.716, 7.121], [1.317, 1.88, 8.421], [0.708, 3.971, 6.925], [5.509, 1.103, 9.058], [9.765, 0.694, 18.963], [0.189, 0.71, 8.579], [9.818, 6.382, 7.589], [6.221, 1.344, 12.692], [0.458, 9.828, 7.746], [9.933, 0.17, 5.454], [6.742, 1.2, 10.055], [9.016, 1.282, 6.17], [8.784, 7.29, 11.556], [6.062, 6.858, 5.947], [10.433, 0.421, 10.122], [9.345, 1.273, 7.791], [4.539, 5.926, 8.013], [3.728, 7.964, 9.791], [2.402, 7.455, 7.482], [3.086, 10.447, 16.425], [9.585, 5.311, 5.279], [1.633, 9.148, 12.777], [1.034, 3.604, 11.602], [4.741, 8.423, 7.534], [7.906, 2.964, 11.492], [10.064, 0.286, 11.684], [5.104, 2.772, 8.635], [7.29, 1.463, 11.524], [5.697, 9.625, 5.456], [1.774, 3.389, 7.99], [3.284, 4.969, 11.374], [5.662, 4.224, 6.521], [8.467, 0.383, 11.885], [3.788, 7.325, 8.289], [5.097, 9.065, 11.82], [4.431, 4.573, 23.384], [7.931, 9.826, 23.402], [6.18, 1.909, 22.288], [7.931, 0.794, 22.01], [2.652, 7.584, 20.04], [9.492, 9.802, 19.782], [6.182, 8.531, 23.772], [4.432, 3.32, 21.799], [7.934, 8.575, 21.817], [9.892, 8.349, 15.25], [4.477, 4.968, 18.856], [6.178, 5.72, 23.817], [6.177, 0.474, 23.824], [6.061, 0.087, 16.478], [8.496, 1.015, 18.051], [3.008, 6.232, 18.287], [4.547, 8.813, 19.689], [4.583, 3.61, 16.421], [6.171, 7.412, 20.199], [4.431, 0.793, 22.002], [1.096, 4.022, 16.107], [0.917, 3.49, 19.696], [4.43, 9.827, 23.399], [0.93, 0.794, 22.003], [0.93, 4.574, 23.39], [6.512, 1.126, 18.134], [4.433, 8.572, 21.816], [7.852, 8.34, 19.606], [7.929, 4.573, 23.388], [1.06, 2.731, 17.877], [2.681, 0.477, 23.82], [2.65, 2.398, 16.024], [2.743, 2.365, 13.135], [4.37, 2.14, 18.065], [2.682, 7.163, 22.297], [9.677, 3.281, 23.763], [2.629, 2.438, 20.035], [3.28, 10.28, 19.238], [4.544, 3.252, 19.766], [0.719, 8.495, 19.626], [9.684, 8.533, 23.773], [9.661, 6.76, 16.56], [0.677, 0.118, 18.215], [7.823, 9.22, 14.348], [7.931, 6.048, 22.004], [9.68, 1.912, 22.292], [6.345, 9.794, 19.213], [9.682, 7.164, 22.298], [2.682, 5.722, 23.817], [9.785, 4.704, 16.905], [9.737, 7.329, 20.175], [6.529, 2.886, 17.083], [1.516, 5.253, 19.251], [2.682, 3.281, 23.755], [0.926, 3.321, 21.806], [9.682, 0.476, 23.824], [2.681, 1.91, 22.286], [7.93, 3.321, 21.802], [2.848, 4.85, 16.83], [9.68, 5.721, 23.818], [0.932, 6.046, 22.003], [8.246, 6.301, 15.258], [0.931, 8.572, 21.816], [2.572, 1.193, 17.952], [0.931, 9.828, 23.398], [6.181, 7.164, 22.296], [6.18, 3.279, 23.757], [3.393, 1.113, 14.576], [6.118, 2.101, 20.05], [0.863, 7.776, 17.757], [4.432, 6.046, 21.999], [2.681, 8.534, 23.77], [5.073, 8.994, 13.193], [2.605, 9.572, 11.541], [7.127, 0.932, 14.607], [1.068, 9.474, 16.068], [1.902, 10.156, 14.055], [7.592, 7.126, 13.333], [5.485, 7.882, 13.863], [4.42, 4.281, 13.03], [0.888, 6.039, 15.379], [4.354, 7.789, 17.976], [8.02, 3.106, 14.15], [9.025, 9.437, 14.964], [8.358, 7.594, 17.858], [5.63, 5.042, 15.735], [4.928, 2.469, 14.775], [4.82, 8.712, 15.958], [3.134, 5.454, 14.196], [0.114, 9.383, 12.275], [0.248, 1.423, 12.587], [7.687, 4.324, 15.916]]}, "structure_after_r2SCAN": {"cell_angstrom": [10.5, 10.5, 29.0], "elements": "Si O O O O O Si Si Si O O Si O O O O Si O Si O O Si Si O O O Si O O Si O O Si Si O Si O Si O O Si Si Si O O O O O Si O O O O O O O O O Si O O O Si O Si O Si O O O Si O Hf Hf Hf O O O O O O O O O O O O Hf Hf Hf O O Hf Hf Hf O Hf Hf O Hf Hf O O O O O Hf O O O Hf Hf O Hf O O O Hf O Hf O O O O O O O O Hf O O O O O O Hf Hf Hf O Hf O O O O B O Gd Gd O Gd O Gd O O O B O O O Gd O O O Gd", "tags": "11100010111010010101100000010100011110001100100101010010101101101001010122221122211221111112112221212121112211112111221221111222221221212221112211111111111111111111", "positions_angstrom": [[2.494, 6.747, 14.537], [0.795, 6.141, 10.902], [4.376, 0.226, 9.76], [1.648, 9.165, 5.554], [3.771, 7.743, 5.176], [7.476, 1.032, 5.817], [1.271, 2.781, 12.907], [8.667, 5.42, 8.23], [9.67, 6.066, 11.092], [0.81, 3.373, 14.347], [6.75, 4.974, 12.67], [5.131, 8.196, 5.963], [9.643, 0.209, 15.279], [7.151, 5.95, 8.11], [3.136, 3.356, 7.119], [9.044, 5.305, 9.792], [9.757, 3.975, 6.208], [3.12, 7.794, 15.631], [4.71, 3.02, 7.091], [9.305, 5.108, 12.434], [1.871, 4.388, 9.228], [0.182, 9.459, 6.17], [2.316, 7.725, 5.872], [6.136, 0.165, 7.839], [9.752, 8.157, 5.832], [8.655, 4.036, 7.396], [6.038, 0.501, 6.279], [2.013, 7.7, 13.277], [9.465, 2.635, 5.402], [1.866, 4.903, 10.766], [4.958, 1.707, 6.153], [1.26, 6.576, 5.453], [10.224, 6.617, 6.017], [4.013, 9.368, 10.608], [10.303, 2.094, 19.911], [8.086, 4.032, 12.587], [4.983, 10.193, 13.925], [5.891, 5.716, 7.121], [1.317, 1.88, 8.421], [0.708, 3.971, 6.925], [5.556, 1.127, 9.039], [10.059, 0.85, 18.865], [0.189, 0.71, 8.579], [9.818, 6.382, 7.589], [6.266, 1.653, 12.512], [0.458, 9.828, 7.746], [9.933, 0.17, 5.454], [6.85, 1.221, 9.967], [9.016, 1.282, 6.17], [8.897, 7.403, 11.487], [6.062, 6.858, 5.947], [10.414, 0.416, 10.127], [9.345, 1.273, 7.791], [4.539, 5.926, 8.013], [3.751, 7.983, 9.782], [2.402, 7.455, 7.482], [3.363, 10.557, 16.315], [9.585, 5.311, 5.279], [1.762, 9.213, 12.742], [1.15, 3.747, 11.653], [4.741, 8.423, 7.534], [8.15, 3.032, 11.313], [10.13, 0.344, 11.71], [5.104, 2.772, 8.635], [7.406, 1.592, 11.403], [5.697, 9.625, 5.456], [1.774, 3.389, 7.99], [3.375, 5.094, 11.25], [5.662, 4.224, 6.521], [8.52, 0.499, 11.97], [3.788, 7.325, 8.289], [5.184, 9.129, 11.728], [4.737, 4.749, 23.245], [8.237, 10.001, 23.263], [6.487, 2.084, 22.148], [8.237, 0.969, 21.871], [2.951, 7.751, 19.914], [9.778, 9.945, 19.656], [6.489, 8.707, 23.632], [4.738, 3.496, 21.66], [8.241, 8.751, 21.678], [10.113, 8.411, 15.184], [4.765, 5.185, 18.835], [6.485, 5.896, 23.678], [6.484, 0.65, 23.684], [6.314, 0.244, 16.411], [8.785, 1.206, 17.965], [3.315, 6.379, 18.147], [4.865, 8.956, 19.57], [4.912, 3.722, 16.258], [6.484, 7.578, 20.087], [4.737, 0.968, 21.863], [1.437, 4.124, 16.048], [1.217, 3.656, 19.57], [4.737, 10.003, 23.26], [1.237, 0.97, 21.864], [1.237, 4.75, 23.251], [6.802, 1.263, 18.048], [4.74, 8.748, 21.677], [8.161, 8.487, 19.483], [8.236, 4.748, 23.249], [1.382, 2.854, 17.786], [2.987, 0.653, 23.681], [2.907, 2.496, 15.905], [2.881, 2.398, 13.061], [4.632, 2.34, 17.942], [2.989, 7.339, 22.158], [9.984, 3.457, 23.624], [2.933, 2.609, 19.933], [3.649, 10.448, 19.096], [4.828, 3.429, 19.635], [1.014, 8.642, 19.505], [9.99, 8.709, 23.634], [9.958, 6.831, 16.491], [0.981, 0.275, 18.134], [7.981, 9.242, 14.36], [8.238, 6.224, 21.865], [9.986, 2.087, 22.152], [6.663, 9.934, 19.106], [9.989, 7.34, 22.159], [2.989, 5.897, 23.678], [10.136, 4.801, 16.888], [10.038, 7.489, 20.067], [6.785, 2.992, 16.99], [1.826, 5.403, 19.1], [2.988, 3.457, 23.616], [1.233, 3.497, 21.666], [9.988, 0.652, 23.685], [2.987, 2.086, 22.147], [8.237, 3.497, 21.663], [3.208, 4.935, 16.751], [9.987, 5.897, 23.678], [1.239, 6.222, 21.864], [8.572, 6.324, 15.197], [1.238, 8.747, 21.677], [2.891, 1.336, 17.826], [1.237, 10.004, 23.259], [6.488, 7.339, 22.157], [6.486, 3.455, 23.618], [3.617, 1.19, 14.488], [6.39, 2.254, 19.928], [1.126, 7.918, 17.658], [4.739, 6.222, 21.86], [2.987, 8.709, 23.631], [5.251, 9.082, 13.093], [2.662, 9.634, 11.466], [7.254, 0.997, 14.413], [1.26, 9.617, 16.009], [2.141, 10.232, 13.982], [7.744, 7.133, 13.301], [5.64, 7.966, 13.765], [4.592, 4.264, 12.792], [1.184, 6.115, 15.342], [4.673, 7.918, 17.891], [8.208, 3.144, 13.974], [9.209, 9.481, 14.927], [8.66, 7.722, 17.758], [6.014, 5.109, 15.602], [5.17, 2.498, 14.682], [5.132, 8.834, 15.885], [3.371, 5.471, 14.101], [0.208, 9.462, 12.337], [0.368, 1.509, 12.531], [8.1, 4.304, 15.833]]}, "run_times": ["melt and quench of 2 cells with the learned potential PET-MAD, 64 runs (164 atoms): 2,567 to 9,556 s each on 4 vCPUs (AMD EPYC, Intel Xeon).", "r²SCAN relaxation in VASP, 128 runs (164 atoms): 756 to 5,720 s each on 16 vCPUs (AMD EPYC, Intel Xeon).", "HSE06 single point in VASP, 4 runs (164 atoms): 1,456 to 2,248 s each on 16 vCPUs (AMD EPYC, Intel Xeon)."]}